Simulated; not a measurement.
{"formula": "NaVS2", "space_group": "R3m", "property": "electric field gradients and quadrupole couplings", "method": {"name": "r²SCAN", "program": "dft", "known_error": "In our tests on 74 crystals, none a known magnet or with a U, 83 quadrupole couplings lay typically 10% from the measured ones, but small ones can be far off, and in four salts with nearly degenerate d orbitals Fe's Mössbauer splittings were mostly 1.6 to 3 times too large."}, "notes": ["The gradients are for atoms at rest. Vzz is the tensor's principal value of largest size. A coupling is the size of eQVzz/h, for the isotope's tabulated quadrupole moment Q (Stone, IAEA, INDC(NDS)-0833, 2021). A site's number counts its element's sites in the structure's order.", "The remaining notes are on the crystal's structure and ground state.", "A real form can lie above another if it is made at high pressure or temperature. DFT can also misrank two forms, as r²SCAN puts rutile above anatase, and hcp Co above bcc.", "r²SCAN can choose the wrong magnetic order, or give one to a crystal that really has none."], "caution": "The crystal's structure or ground state is in some doubt; see the notes after the results.", "structure": {"cell": {"a": 3.543, "c": 20.115}, "sites": [["Na", "3a", 0, 0, 0], ["V", "3a", 0, 0, 0.1681], ["S", "3a", 0, 0, 0.5693], ["S", "3a", 0, 0, 0.7665]], "relaxed_in": "r²SCAN", "starting_structure": "a calculated one from the Materials Project"}, "values": {"sites": {"Na": {"Vzz_1e21_V_per_m2": -0.82, "asymmetry": 0.07, "isotope": "23Na", "quadrupole_coupling_size_MHz": 2.05, "highest_NQR_line_MHz": 1.03}, "V": {"Vzz_1e21_V_per_m2": -5.85, "asymmetry": 0.67, "isotope": "51V", "quadrupole_coupling_size_MHz": 7.36, "highest_NQR_line_MHz": 1.5}, "S1": {"Vzz_1e21_V_per_m2": -1.85, "asymmetry": 0.54, "isotope": "33S", "quadrupole_coupling_size_MHz": 3.11, "highest_NQR_line_MHz": 1.63}, "S2": {"Vzz_1e21_V_per_m2": -1.88, "asymmetry": 0.52, "isotope": "33S", "quadrupole_coupling_size_MHz": 3.15, "highest_NQR_line_MHz": 1.64}}}, "ground_state": {"method": "r²SCAN", "program": "dft", "energy_above_hull_meV_per_atom": 20, "magnetic_order": "antiferromagnetic", "kind_of_order_is_decided_in_this_method": false}, "notes_on_the_results": {"notes": ["Among the atoms of Na, Vzz lies along 2 different directions.", "The gradients are those of the magnetic state, whose order, uneven filling of the orbitals or slight distortion can give a site a gradient or an asymmetry that the structure's symmetry forbids. Where it makes a site's atoms differ, the largest is given. Vzz runs from −1.85 to −1.79 at S1 and from −1.88 to −1.79 at S2. An NQR line leaves out the hyperfine field of that order, which would split it.", "The remaining notes are on the crystal's structure and ground state.", "The crystal lies 20 meV per atom above another structure of this formula, one from the Materials Project in space group R-3m.", "The magnetic order is undecided, since the lowest states are too close to rank with confidence.", "In its magnetic order, a distortion strains the crystal by up to 1.0% and shifts atoms by up to 0.03 Å, which is averaged out in the structure that is given.", "Calculated moments can open a gap as narrow as this crystal's in one that is really a metal, as r²SCAN's do in TaSe₂, though a real gap may also be wider."]}, "run_times": {"this_property": ["r²SCAN single point with electric field gradients, 2 runs (16 atoms, spin-polarised): 59 s (324 k-points) and 1.8 min (750 k-points) on 16 vCPUs (AMD EPYC)."]}}